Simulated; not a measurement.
{"conductor": "Mo (bcc)", "boundary": "Σ13 (431)[-111] symmetric tilt boundary", "disorientation_deg": 27.8, "guest": "Ti", "series": ["The resistance that guests add to the Σ13 (431)[-111] symmetric tilt boundary of Mo (bcc)", "The resistance that Ti adds to conductors' grain boundaries"], "method": "Landauer transmission at zero bias between two semi-infinite perfect crystals, from plane-wave PAW DFT in our DFT code, in r²SCAN, PBEsol and LAK (the meta-GGA of Lebeda, Aschebrock and Kümmel), all on one structure. The junction's potential comes from a slab of 78 atoms, with about 15 Å or more of each crystal, k-points that span 38 Å or more, a Gaussian smearing of 0.1 eV and no search for lower electronic states. Each crystal's potential comes from a bulk run of its own. The plane waves fade out smoothly around 450 eV in r²SCAN, 330 eV in PBEsol and 570 eV in LAK. The conductance per area, G, is averaged over the electrons' energies at 300 K, with the atoms at rest, and is summed over 1,104 inequivalent k-points in r²SCAN, which the program refined. With G₁ and G₂ the perfect crystals' ballistic conductances, the specific resistance is 1/G − (1/G₁ + 1/G₂)/2, a formula that takes the arriving electrons' directions to be randomised. 1 fΩ m² is 10⁻¹⁵ Ω m². Those sizes and methods are of the cell with 3.95 guests per nm². The clean boundary has the same cutoffs, in its own repeat.", "structure_found_by": "The clean boundary is flat, ordered and at 0 K. 2,399 trials on interatomic potentials, ranked by the learned potential PET-MAD, proposed its forms. r²SCAN relaxed the best in a periodic bicrystal, whose boundaries are about 13 Å apart, and this is the lowest that ended soundly, or the simplest that ties with it. It was then set between two perfect crystals at r²SCAN's lattice, which were held at the offset of that bicrystal's grains, and r²SCAN relaxed the 19 Å between them again, in a slab with about 7 Å or more of each. At 0.99 guests per nm², a learned potential proposed the guest's sites, r²SCAN relaxed 6 of them, and the lowest sound one was taken. Each denser cell starts from that site in a smaller repeat, with no new search, so it needn't be the lowest form at its coverage, and whether it would form wasn't calculated. Every cell was relaxed as a bicrystal with guests at one of its two boundaries, whose grains could part and slide, and then between perfect crystals as the clean one was. The guests are an ordered array, and not a random one. The dilute guest had no moment over 0.1 μB, so no cell has spin.", "tests": "On 15 ordered grain boundaries in 11 conductors, 25 Å of each crystal in the slab changed the resistance by at most 0.5%. Relaxing a region about 10 Å thicker around each of those boundaries changed its resistance by at most 2%. As a second code, SIESTA with TBtrans repeated 200 of our smaller ordered boundaries in PBEsol, on the same structures and by the same formula. Of those, 95 had a guest, and 183 were drawn at random. It gave no result on 2 more. Our DFT code's whole resistance differed from SIESTA's by a median 1.3%, and by at most 20%. In seven null tests, in which the guest was the host's own atom in a shaken supercell, the resistance came within 1.5% of the clean boundary's, and our margin for a real change is twice that. Without the refined run, what the guests add in the main method moved by a median 0.2% of the clean boundary's resistance, and by at most 3%, in 51 cells of 19 cases. A null test at copper's coherent twin was then 3.6% off, so without that run the margin is 7% at a boundary that reflects under a tenth.", "lab_check": "We found no usable measurement of what a known amount of an impurity adds to a boundary's resistance. On elemental metals' clean boundaries this method missed its lab check, as in earlier studies, since real polycrystals resisted up to several times as much.", "the_dilute_site": {"about": "In r²SCAN, PBEsol and RPBE, on r²SCAN's structures, scaled to each method's lattice, at a fixed length and at 0 K. A negative energy favours the boundary over the guest's lowest site in the bulk. In 20 tests, twice the area moved such an energy by about 0.04 eV on average (3 to 6% of the mean size), and by 0.2 eV at most. The lab check above isn't of these energies.", "sort": "in place of Mo", "distance_from_the_boundary's_plane_A": 0.79, "segregation_energy_eV": {"r²SCAN": -0.04, "PBEsol": -0.01, "RPBE": -0.05}}, "by_coverage": [{"guests_per_nm2": 0.99, "guests'_spacing_along_their_rows_and_between_those_A": [10.3, 9.8], "doubts": ["Some of these results are doubtful; see the notes after them."], "results": {"r²SCAN": {"specific_resistance_fOhm_m2": 0.826, "conductance_per_fOhm_m2": 0.5988, "perfect_crystal's_ballistic_conductance_per_fOhm_m2": 1.18, "percent_of_channels_reflected": 49.4, "program's_estimate_of_the_k_sum's_error_in_the_conductance_percent": 0.9}, "PBEsol": {"specific_resistance_fOhm_m2": 0.786, "conductance_per_fOhm_m2": 0.6246, "perfect_crystal's_ballistic_conductance_per_fOhm_m2": 1.23, "percent_of_channels_reflected": 49.1, "program's_estimate_of_the_k_sum's_error_in_the_conductance_percent": 0.9}, "LAK": {"specific_resistance_fOhm_m2": 0.877, "conductance_per_fOhm_m2": 0.5702, "perfect_crystal's_ballistic_conductance_per_fOhm_m2": 1.14, "percent_of_channels_reflected": 50.0, "program's_estimate_of_the_k_sum's_error_in_the_conductance_percent": 0.8}}, "clean_boundary's_specific_resistance_fOhm_m2": {"r²SCAN": 0.811, "PBEsol": 0.771, "LAK": 0.863}, "added_resistance_fOhm_m2": {"r²SCAN": 0.015, "PBEsol": 0.015, "LAK": 0.014}, "added_as_percent_of_the_clean": {"r²SCAN": 2, "PBEsol": 2, "LAK": 2}, "agreement": "The change is within our margin of 3% in every method.", "in_r²SCAN": {"guest's_neighbours_within_1.25_times_its_shortest_bonds_A": {"Mo": [2.72, 2.74, 2.78, 2.88, 2.9, 2.92, 2.95, 2.98, 3.18, 3.18, 3.26, 3.29, 3.36, 3.41]}, "widening_over_the_clean_boundary_A": 0.0, "grains'_slide_from_the_start_A": 0.06, "largest_change_in_a_distance_under_3.5_A_from_the_start_A": 0.05, "guest's_Bader_charge_e": 1.24}, "notes_on_the_results": {"doubts": ["In r²SCAN and PBEsol and LAK this cell or the clean one lacks the second, refined self-consistent run, so their difference is less sure.", "In the transmission's longer slab r²SCAN leaves a force of 0.11 eV/Å on a relaxed atom."]}}, {"guests_per_nm2": 3.95, "guests'_spacing_along_their_rows_and_between_those_A": [2.7, 9.3], "doubts": ["Some of these results are doubtful; see the notes after them."], "results": {"r²SCAN": {"specific_resistance_fOhm_m2": 0.844, "conductance_per_fOhm_m2": 0.5917, "perfect_crystal's_ballistic_conductance_per_fOhm_m2": 1.18, "percent_of_channels_reflected": 50.0, "program's_estimate_of_the_k_sum's_error_in_the_conductance_percent": 0.7}, "PBEsol": {"specific_resistance_fOhm_m2": 0.799, "conductance_per_fOhm_m2": 0.6189, "perfect_crystal's_ballistic_conductance_per_fOhm_m2": 1.22, "percent_of_channels_reflected": 49.5, "program's_estimate_of_the_k_sum's_error_in_the_conductance_percent": 0.7}, "LAK": {"specific_resistance_fOhm_m2": 0.907, "conductance_per_fOhm_m2": 0.5598, "perfect_crystal's_ballistic_conductance_per_fOhm_m2": 1.14, "percent_of_channels_reflected": 50.8, "program's_estimate_of_the_k_sum's_error_in_the_conductance_percent": 0.7}}, "clean_boundary's_specific_resistance_fOhm_m2": {"r²SCAN": 0.811, "PBEsol": 0.771, "LAK": 0.863}, "added_resistance_fOhm_m2": {"r²SCAN": 0.034, "PBEsol": 0.029, "LAK": 0.044}, "added_as_percent_of_the_clean": {"r²SCAN": 4, "PBEsol": 4, "LAK": 5}, "agreement": "All 3 methods with a value have it raise the resistance, by 4% to 5%.", "in_r²SCAN": {"guest's_neighbours_within_1.25_times_its_shortest_bonds_A": {"Ti": [2.73, 2.73], "Mo": [2.75, 2.87, 2.92, 2.96, 3.01, 3.06, 3.12, 3.18, 3.23, 3.33, 3.35]}, "widening_over_the_clean_boundary_A": 0.01, "grains'_slide_from_the_start_A": 0.2, "largest_change_in_a_distance_under_3.5_A_from_the_start_A": 0.19, "guest's_Bader_charge_e": 1.08}, "notes_on_the_results": {"doubts": ["In r²SCAN and PBEsol and LAK this cell or the clean one lacks the second, refined self-consistent run, so their difference is less sure.", "In the transmission's longer slab r²SCAN leaves a force of 0.11 eV/Å on a relaxed atom."]}}], "the_boundary": {"about": "In r²SCAN, for the clean boundary in the periodic bicrystal. A bond joins atoms within 3.8 Å. An atom is disturbed if its neighbours lie, as a root mean square, over a tenth of the shortest bond from their places in either grain.", "lattice_constants_A": [3.151, 3.151, 3.151], "energy_J_m2": 1.931, "excess_volume_A3_per_A2": 0.25, "repeat's_area_A2": 25.3, "the_boundary's_plane_is": "a glide plane", "disturbed_atoms_per_nm2": 31.6, "net_bonds_missing_per_nm2": 7.9, "shortest_distances_A": {"bicrystal": {"Mo–Mo": 2.49}, "bulk": {"Mo–Mo": 2.73}}}, "structure_at_3.95_guests_per_nm2": {"guest's_place_among_the_atoms_between_counted_from_0": 13, "repeat_in_the_plane_A": [[2.7287, 0.0, 0.0], [0.9096, 9.2756, 0.0]], "lower_crystal": {"fills_the_heights_below_A": 3.213, "vectors_A": [[2.7287, 0.0, 0.0], [0.9096, 9.2756, 0.0], [-0.9096, 2.4973, 0.6179]], "atoms_A": [["Mo", 1.596, 8.218, 6.612]]}, "atoms_between_A": [["Mo", 1.604, 5.004, 3.517], ["Mo", 3.405, 7.502, 4.141], ["Mo", 1.594, 0.715, 4.76], ["Mo", 0.674, 3.21, 5.378], ["Mo", 2.503, 5.713, 5.981], ["Mo", 1.587, 8.225, 6.626], ["Mo", 2.517, 1.432, 7.226], ["Mo", 1.594, 3.925, 7.846], ["Mo", 0.666, 6.437, 8.427], ["Mo", 2.468, 8.949, 9.121], ["Mo", 0.74, 2.112, 9.688], ["Mo", 2.512, 4.697, 10.267], ["Mo", 1.473, 7.111, 10.844], ["Ti", 2.601, 0.419, 11.898], ["Mo", 1.704, 3.013, 11.982], ["Mo", 2.087, 7.39, 13.212], ["Mo", 2.855, 4.893, 13.616], ["Mo", 0.979, 2.28, 14.291], ["Mo", 2.852, 9.136, 14.899], ["Mo", 1.061, 6.596, 15.577], ["Mo", 1.936, 4.124, 16.096], ["Mo", 2.854, 1.626, 16.752], ["Mo", 1.948, 8.403, 17.371], ["Mo", 2.87, 5.891, 18.001], ["Mo", 1.024, 3.4, 18.591], ["Mo", 1.945, 0.901, 19.228], ["Mo", 1.033, 7.679, 19.845], ["Mo", 1.946, 5.179, 20.466], ["Mo", 2.85, 2.688, 21.071], ["Mo", 1.047, 0.195, 21.696]], "upper_crystal": {"fills_the_heights_above_A": 22.003, "vectors_A": [[-2.7287, 0.0, 0.0], [-0.9096, -9.2756, 0.0], [0.9096, -2.4973, 0.6179]], "atoms_A": [["Mo", 1.042, 3.408, 18.605]]}}, "notes_on_the_results": {"doubts": ["In r²SCAN the guest hardly binds to this boundary, if at all, so it wouldn't gather there. Its site lies 0.8 Å from the plane."]}, "run_times": ["r²SCAN relaxation between two leads, in our DFT code (52 atoms): 11 s on one H200.", "r²SCAN relaxation of a bicrystal and its third vector, in our DFT code (160 atoms): 21 s on one H100.", "r²SCAN relaxation of a bicrystal and its third vector, in our DFT code (160 atoms): 113 s on 32 vCPUs (Intel Xeon).", "r²SCAN relaxation between two leads, in our DFT code, 2 runs (52 to 208 atoms): 102 to 999 s each on 32 vCPUs (AMD EPYC, AMD EPYC 9755).", "r²SCAN transmission in our DFT code, 2 runs (78 to 312 atoms): 98 to 599 s each on one H100.", "PBEsol transmission in our DFT code, 3 runs (78 to 312 atoms): 80 to 523 s each on one H100.", "LAK transmission in our DFT code, 2 runs (78 to 312 atoms): 121 to 869 s each on one H100.", "r²SCAN transmission in our DFT code (78 atoms): 1,476 s on 32 vCPUs (AMD EPYC 9755).", "LAK transmission in our DFT code (78 atoms): 1,971 s on 32 vCPUs (AMD EPYC 9755).", "r²SCAN relaxation of a bicrystal and its third vector, in our DFT code, 2 runs (40 atoms): 51 to 133 s each on 16 vCPUs (AMD EPYC, Intel Xeon)."]}